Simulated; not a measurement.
{"formula": "Ca4PtN", "space_group": "C2/c", "property": "plasma frequency and Fermi velocity", "method": {"name": "r²SCAN", "program": "The DFT code and BoltzTraP2 26.3.1", "known_error": "In our tests on 28 metals, its plasma frequencies missed the measured ones by 13% in the median and were mostly too high, most of all in the magnets Fe and FeSn, at 1.7 and 2.6 times the measured."}, "notes": ["BoltzTraP2 interpolated the bands from 1568 irreducible k-points. The sums over the Fermi surface are at 300 K, without spin–orbit coupling. The plasma frequency is Drude's, unscreened. All electrons are taken to have one mean free path λ, which isn't calculated. Correlations that make electrons heavier are left out."], "structure": {"cell": {"a": 8.405, "b": 13.984, "c": 6.284, "beta": 126.75}, "sites": [["Ca", "8f", 0.1376, 0.1974, 0.1446], ["Ca", "8f", 0.2381, 0.0341, 0.7128], ["Pt", "4e", 0, 0.6329, 0.25], ["N", "4e", 0, 0.0714, 0.25]], "relaxed_in": "r²SCAN", "starting_structure": "a calculated one from the Alexandria database"}, "values": {"plasma_frequency_eV": 2.33, "rms_fermi_velocity_1e5_m_per_s": 3.56, "resistivity_times_mean_free_path_1e-16_ohm_m2": 34.9, "lowest_plasma_frequency_eV": 1.38, "highest_plasma_frequency_eV": 3.11, "resistivity_times_mean_free_path_along_best_axis_1e-16_ohm_m2": 21.3, "resistivity_times_mean_free_path_along_worst_axis_1e-16_ohm_m2": 79.2}, "ground_state": {"method": "r²SCAN", "program": "dft", "energy_above_hull_meV_per_atom": 93, "magnetic_order": "none"}, "notes_on_the_results": {"notes": ["The plasma frequency is 3.11 eV at 2° from c, 2.17 at 2° from the normal to the bc plane and 1.38 along b, with a root mean square of 2.33. On their own k-mesh, these sums have 0.40 states per eV and atom at the Fermi level.", "The resistivity times λ is 21.3 × 10⁻¹⁶ Ω m² at 2° from c, 37.9 at 2° from the normal to the bc plane and 79.2 along b, with a harmonic mean of 34.9."]}, "run_times": {"this_property": ["r²SCAN single point with band energies, 7 runs (12 atoms, 175 k-points): from 11 s (bands at 89 k-points) to 92 s (bands at 1,568 k-points) on 16 vCPUs, summing to 3.6 min.", "BoltzTraP2, band interpolation and Boltzmann transport, 4 runs (12 atoms, 5 bands): from 2 s (89 irreducible k-points) to 13 s (1,568 irreducible k-points) on 4 vCPUs (AMD EPYC), summing to 21 s.", "Together these used 59 vCPU-minutes."]}}